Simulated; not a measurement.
{"formula": "Mg5In3", "space_group": "Cmmm", "property": "plasma frequency and Fermi velocity", "method": {"name": "r²SCAN", "program": "The DFT code and BoltzTraP2 26.3.1", "known_error": "In our tests on 28 metals, its plasma frequencies missed the measured ones by 13% in the median and were mostly too high, most of all in the magnets Fe and FeSn, at 1.7 and 2.6 times the measured."}, "notes": ["BoltzTraP2 interpolated the bands from 3502 irreducible k-points. The sums over the Fermi surface are at 300 K, without spin–orbit coupling. The plasma frequency is Drude's, unscreened. All electrons are taken to have one mean free path λ, which isn't calculated. Correlations that make electrons heavier are left out."], "structure": {"cell": {"a": 8.743, "b": 9.122, "c": 4.517}, "sites": [["Mg", "2a", 0, 0, 0], ["Mg", "4e", 0.25, 0.25, 0], ["Mg", "4h", 0.2627, 0, 0.5], ["In", "2b", 0.5, 0, 0], ["In", "4j", 0, 0.231, 0.5]], "relaxed_in": "r²SCAN", "starting_structure": "a calculated one from the Alexandria database"}, "values": {"plasma_frequency_eV": 7.42, "rms_fermi_velocity_1e5_m_per_s": 11.2, "resistivity_times_mean_free_path_1e-16_ohm_m2": 10.5, "lowest_plasma_frequency_eV": 7.18, "highest_plasma_frequency_eV": 7.54, "resistivity_times_mean_free_path_along_best_axis_1e-16_ohm_m2": 10.1, "resistivity_times_mean_free_path_along_worst_axis_1e-16_ohm_m2": 11.3}, "ground_state": {"method": "r²SCAN", "program": "dft", "energy_above_hull_meV_per_atom": 5, "magnetic_order": "none"}, "notes_on_the_results": {"notes": ["The plasma frequency is 7.54 eV along b, 7.53 along c and 7.18 along a, with a root mean square of 7.42. On their own k-mesh, these sums have 0.38 states per eV and atom at the Fermi level.", "The resistivity times λ is 10.1 × 10⁻¹⁶ Ω m² along c, 10.3 along b and 11.3 along a, with a harmonic mean of 10.5."]}, "run_times": {"this_property": ["r²SCAN single point with band energies (8 atoms, 250 k-points, bands at 84 k-points): 18 s on 4 vCPUs (AMD EPYC).", "r²SCAN single point with band energies, 9 runs (8 atoms, 250 k-points): from 8 s (bands at 205 k-points) to 22 s (bands at 1,751 k-points) on 16 vCPUs (AMD EPYC), summing to 2.0 min.", "BoltzTraP2, band interpolation and Boltzmann transport, 4 runs (8 atoms, 9 bands): from 16 s (205 irreducible k-points) to 30 s (1,330 irreducible k-points) on 4 vCPUs (AMD EPYC), summing to 80 s.", "BoltzTraP2, band interpolation and Boltzmann transport (8 atoms, 9 bands, 3,502 irreducible k-points): 45 s on 32 vCPUs (AMD EPYC).", "Together these used 63 vCPU-minutes."]}}